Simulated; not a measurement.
{"formula": "La2Bi2O7", "space_group": "Fd-3m", "property": "plasma frequency and Fermi velocity", "method": {"name": "r²SCAN", "program": "The DFT code and BoltzTraP2 26.3.1", "known_error": "In our tests on 28 metals, its plasma frequencies missed the measured ones by 13% in the median and were mostly too high, most of all in the magnets Fe and FeSn, at 1.7 and 2.6 times the measured."}, "notes": ["BoltzTraP2 interpolated the bands from 35 irreducible k-points. The sums over the Fermi surface are at 300 K, without spin–orbit coupling. The plasma frequency is Drude's, unscreened. All electrons are taken to have one mean free path λ, which isn't calculated. Correlations that make electrons heavier are left out."], "caution": "The crystal's structure or ground state is in some doubt; see the notes after the results.", "values": {"plasma_frequency_eV": 1.72, "rms_fermi_velocity_1e5_m_per_s": 1.86, "resistivity_times_mean_free_path_1e-16_ohm_m2": 33.2}, "structure": {"origin_choice": 2, "cell": {"a": 11.169}, "sites": [["La", "16c", 0, 0, 0], ["Bi", "16d", 0.5, 0.5, 0.5], ["O", "8a", 0.125, 0.125, 0.125], ["O", "48f", 0.409, 0.125, 0.125]], "relaxed_in": "r²SCAN", "starting_structure": "a calculated one from the Materials Project"}, "ground_state": {"method": "r²SCAN", "program": "dft", "energy_above_hull_meV_per_atom": 59, "magnetic_order": "none"}, "notes_on_the_results": {"notes": ["The remaining notes are on the crystal's structure and ground state.", "Learned potentials relaxed some other structures of this formula and put them higher, and DFT didn't calculate them, so one may still be lower.", "By the formula's charges, its Bi has a partly filled s shell, so in the real crystal those ions may split into two valences and open a gap. In our tests BaBiO₃, SrBiO₃ and BiO₂ were metals with one Bi site, but had gaps in lower forms with two."]}, "run_times": {"this_property": ["r²SCAN single point with band energies (22 atoms, 5×5×5 k-mesh, bands at 16 k-points): 18 s on 4 vCPUs (AMD EPYC).", "r²SCAN single point with band energies, 2 runs (22 atoms, 5×5×5 k-mesh): 9 s (bands at 35 k-points) and 37 s (bands at 320 k-points) on 16 vCPUs.", "BoltzTraP2, band interpolation and Boltzmann transport, 2 runs (22 atoms, 4 bands): 4 s (16 irreducible k-points) and 4 s (35 irreducible k-points) on 4 vCPUs (Intel Xeon).", "Together these used 14 vCPU-minutes."]}}